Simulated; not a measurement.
{"formula": "PtBe5", "space_group": "F-43m", "property": "Seebeck coefficient against doping and temperature", "of": {"carriers": "electrons"}, "method": {"name": "Boltzmann equation at a constant relaxation time, on HSE06's bands with spin–orbit coupling, as our own script fitted them to its levels and r²SCAN's", "program": "The DFT code and BoltzTraP2 26.3.1", "known_error": "In our tests on five undoped semimetals at 300 K, it had the wrong sign in two, and missed the measured coefficients by 8 to 79 μV/K, while it gave another, Fe₂VAl, a false gap of about 1 eV. In later tests with the DFT code on ScAs and WSi₂, whose bands overlap by over 1 eV, it had the right signs, and missed their small coefficients by up to 7 μV/K. In our tests on 16 doped crystals with gaps under 1 eV in r²SCAN, it missed 66 measured coefficients by 20 μV/K in the median, and nine in ten by under 70."}, "notes": ["BoltzTraP2 interpolated the bands from 418 k-points that symmetry leaves distinct, and misses further points near the edges by about 1 meV.", "In an intermetallic compound of a transition metal, HSE06 can make the gap far too wide.", "The undoped values hang on the gap, and the coefficient above all on the assumption that electrons and holes have the same relaxation time. At 300 K they hold only for a perfect crystal, since a real one's defects can outnumber so few carriers.", "Each mass is that of one parabolic band with as many electrons and the same conductivity or Seebeck coefficient. Those are of the electrons alone, and count the undoped crystal's own among them.", "While one sign of carrier conducts, the coefficient depends on how the relaxation time changes with energy, and not on its length. The second set of values has scattering in proportion to the density of states, which in doped crystals missed measurements by more, nearly always falling short, and sometimes had the wrong sign.", "Doping only moves the Fermi level in the static crystal's bands, which is crude at 10²¹ per cm³. Phonon drag and polarons are left out, and whether the crystal can be so doped or so heated isn't calculated.", "The remaining notes are on the crystal's structure and ground state.", "In an intermetallic compound, boride, carbide or silicide of a transition metal, the gap in r²SCAN can be too wide as well as too narrow."], "caution": "Some of these results are doubtful; see the notes after them.", "values": {"net_doping_per_cm3": [1e+18, 1e+19, 1e+20, 1e+21], "seebeck_coefficient_microvolt_per_K": {"300 K": [-560, -384, -207, -74], "600 K": [146, -104, -292, -131], "900 K": [124, 91, -182, -167]}, "seebeck_coefficient_with_scattering_by_density_of_states_microvolt_per_K": {"300 K": [-417, -261, -100, -58], "600 K": [254, 126, -198, -106], "900 K": [193, 183, -5, -139]}, "conductivity_over_relaxation_time_1e18_per_ohm_m_s": {"300 K": [0.068, 0.65, 5.7, 40], "600 K": [1.0, 0.98, 4.6, 40], "900 K": [5.3, 5.1, 5.9, 40]}, "undoped_seebeck_coefficient_microvolt_per_K": {"300 K": 223, "600 K": 172, "900 K": 127}, "undoped_seebeck_coefficient_with_scattering_by_density_of_states_microvolt_per_K": {"300 K": 400, "600 K": 262, "900 K": 194}, "undoped_conductivity_over_relaxation_time_1e18_per_ohm_m_s": {"300 K": 0.016, "600 K": 1.1, "900 K": 5.3}, "undoped_carriers_of_each_sign_per_cm3": {"300 K": 7.6e+16, "600 K": 6.2e+18, "900 K": 3.5e+19}, "fermi_level_above_the_conduction_band_bottom_eV": {"300 K": [-0.1, -0.04, 0.02, 0.14], "600 K": [-0.19, -0.15, -0.04, 0.12], "900 K": [-0.2, -0.19, -0.11, 0.1]}, "conductivity_mass_in_electron_masses": {"300 K": [0.42, 0.43, 0.5, 0.7], "600 K": [0.6, 0.6, 0.61, 0.7], "900 K": [0.66, 0.66, 0.67, 0.7]}, "seebeck_mass_in_electron_masses": {"300 K": [1.9, 2.0, 2.2, 2.6], "600 K": [2.4, 2.4, 2.4, 2.5], "900 K": [2.4, 2.4, 2.4, 2.4]}, "highest_power_factor_over_relaxation_time_1e10_W_per_m_K2_s": {"300 K": 27, "600 K": 69, "900 K": 110}, "doping_at_that_power_factor_per_cm3": {"300 K": 3e+20, "600 K": 8e+20, "900 K": 1e+21}, "seebeck_coefficient_at_that_power_factor_microvolt_per_K": {"300 K": -145, "600 K": -144, "900 K": -167}, "gap_of_these_bands_eV": 0.31}, "structure": {"cell": {"a": 5.961}, "sites": [["Pt", "4a", 0, 0, 0], ["Be", "4c", 0.25, 0.25, 0.25], ["Be", "16e", 0.6245, 0.6245, 0.6245]], "relaxed_in": "r²SCAN", "starting_structure": "a calculated one from the Materials Project"}, "ground_state": {"method": "r²SCAN", "program": "dft", "energy_above_hull_meV_per_atom": 0, "magnetic_order": "none"}, "notes_on_the_results": {"notes": ["The bands are r²SCAN's, corrected by a fit to HSE06's own levels at 58 k-points. Near the edges the fit misses a point that is left out of it by about 2 meV, on average.", "The bands have a gap of 0.31 eV, against a gap of 0.08 eV in r²SCAN with spin–orbit coupling.", "Within 0.3 eV of their bottom, the conduction bands have minima at W (6 valleys, in one spin–orbit branch) and at X (3 valleys, in one spin–orbit branch, 0.07 eV higher). Valleys with a barrier of under 15 meV between them count as one. Where the coupling parts the spins, a valley that is named for a point may lie beside it.", "The undoped crystal's own electrons and holes change the coefficient by 10 μV/K or more up to 10¹⁸ per cm³ at 300 K, up to 10¹⁹ at 600 K and up to 10²⁰ at 900 K, and the second set's often at heavier doping and lower temperature too. Those values, of which some even have their sign reversed, hang on the gap, and on giving electrons and holes the same relaxation time.", "The highest power factor is sought among the dopings of 10¹⁷ to 10²¹ per cm³ that give the coefficient the carriers' own sign, and leave the Fermi level within 0.5 eV of the gap. At 900 K it is still rising at one of those limits."]}, "run_times": {"this_property": ["r²SCAN+SOC single point with band energies, 4 runs (6 atoms, 7×7×7 k-mesh): from 6 s (bands at 10 k-points) to 8 s (bands at 35 k-points) on 4 vCPUs, summing to 27 s.", "r²SCAN+SOC single point with band energies, 3 runs (6 atoms, 7×7×7 k-mesh): from 5 s (bands at 120 k-points) to 8 s (bands at 165 k-points) on 16 vCPUs (AMD EPYC), summing to 21 s.", "Gaussian-process model of a hybrid's correction to the bands, 3 runs: 2 s each on 4 vCPUs (AMD EPYC), summing to 6 s.", "HSE06+SOC single point with band energies, 2 runs (6 atoms, 5×5×5 k-mesh, light settings): 17 s (bands at 20 k-points) and 22 s (bands at 28 k-points) on 16 vCPUs (AMD EPYC).", "BoltzTraP2, band interpolation and Boltzmann transport (6 atoms, 8 bands, 418 irreducible k-points): 27 s on 4 vCPUs (AMD EPYC).", "BoltzTraP2, band interpolation and search for valleys (6 atoms, 8 bands, 418 irreducible k-points): 29 s on 4 vCPUs (AMD EPYC).", "Together these used 22 vCPU-minutes."]}}